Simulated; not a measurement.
{"formula": "CsRbSiTeSe2", "space_group": "C2/m", "property": "effective masses", "method": {"name": "r²SCAN+rVV10 without spin–orbit coupling or phonons, as the bare bands' conductivity masses, averaged over each edge's carriers at 300 K", "program": "The DFT code and BoltzTraP2 26.3.1", "known_error": "In our tests against HSE06 with spin–orbit coupling, r²SCAN's mean masses were 8% off for the electrons of 12 semiconductors and 13% off for the holes of nine, which were mostly too light."}, "notes": ["A carrier's mass is the harmonic mean over directions.", "The distance to the next band is the least at one k-point, among the states within 0.1 eV of the edge.", "Spin–orbit coupling on its heavy atoms can change the masses markedly.", "Coordinates of k are in the reciprocal axes of the conventional cell.", "The remaining notes are on the crystal's structure and ground state.", "The gap in r²SCAN+rVV10 is typically 20 to 30% too narrow, by our tests."], "structure": {"cell": {"a": 14.242, "b": 7.328, "c": 10.45, "beta": 126.08}, "sites": [["Cs", "4i", 0.2187, 0, 0.839], ["Rb", "4i", 0.4245, 0, 0.6381], ["Si", "4i", 0.1164, 0, 0.1781], ["Te", "4i", 0.108, 0, 0.4062], ["Se", "4g", 0, 0.2363, 0], ["Se", "4i", 0.2929, 0, 0.2346]], "relaxed_in": "r²SCAN+rVV10", "starting_structure": "a calculated one from the Open Quantum Materials Database"}, "values": {"electron_mass_mₑ": 1.0, "electron_masses_by_direction_mₑ": {"at 21° from [101]": 0.73, "along b": 0.91, "along [10−1]": 2.1}, "electron_density_of_states_mass_mₑ": 1.0, "effective_density_of_conduction_states_at_300_K_per_cm3": 2.7e+19, "conduction_bottom_at": "zone-boundary point k = (1, 0, −0.5)", "distance_to_the_next_conduction_band_eV": 0.73, "hole_mass_mₑ": 1.4, "hole_masses_by_direction_mₑ": {"along b": 1.0, "at 13° from the normal to the ab plane": 1.2, "at 13° from a": 2.8}, "hole_density_of_states_mass_mₑ": 1.4, "effective_density_of_valence_states_at_300_K_per_cm3": 4e+19, "valence_top_at": "zone-boundary point k = (1, 0, 0)", "distance_to_the_next_valence_band_eV": 0.1}, "ground_state": {"method": "r²SCAN+rVV10", "program": "dft", "energy_above_hull_meV_per_atom": 1, "magnetic_order": "none"}, "run_times": {"this_property": ["r²SCAN+rVV10 single point with band energies, 5 runs (12 atoms, 24 k-points): from 9 s (bands at 37 k-points) to 27 s (bands at 210 k-points) on 16 vCPUs, summing to 95 s.", "BoltzTraP2, band interpolation and Boltzmann transport (12 atoms, 5 bands, 467 irreducible k-points): 5 s on 4 vCPUs (AMD EPYC).", "Together these used 26 vCPU-minutes."]}}